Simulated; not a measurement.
{"formula": "Y2Ge2O7", "space_group": "Fd-3m", "property": "self-trapping of a carrier as a small polaron", "of": {"carrier": "electron"}, "method": {"name": "r²SCAN supercell at one k-point, searched from several distortions in PBEsol, with the carrier's self-interaction avoided by taking its energy from an orbital of the distorted, neutral cell and its forces from a run with a twentieth of it, and corrected for the cell's size", "program": "VASP 6.6.1, with our DFT code for the permittivities, and pydefect 0.10.1 for the correction", "known_error": "In 34 cases in oxides and halides, of which only three were free holes, it agreed with measurement on whether a carrier traps itself."}, "notes": ["A starting distortion around a single atom was calculated for Ge and Y, and for no other element.", "The remaining notes are on the crystal's structure and ground state.", "The gap in r²SCAN is typically 20 to 30% too narrow, by our tests."], "values": {"trapping_energy_eV": 0.0}, "structure": {"origin_choice": 2, "cell": {"a": 9.915}, "sites": [["Y", "16c", 0, 0, 0], ["Ge", "16d", 0.5, 0.5, 0.5], ["O", "8a", 0.125, 0.125, 0.125], ["O", "48f", 0.4236, 0.125, 0.125]], "relaxed_in": "r²SCAN", "starting_structure": "a calculated one from the Materials Project"}, "ground_state": {"method": "r²SCAN", "program": "our DFT code", "energy_above_hull_meV_per_atom": 0, "magnetic_order": "none"}, "notes_on_the_results": {"notes": ["The supercell has 88 atoms, and its images lie 9.9 Å apart. In that cell, at one mean-value k-point, away from Γ, VASP relaxed three starting distortions with PBEsol, and then with r²SCAN the lowest that stayed localised and the likeliest that didn't. In r²SCAN, at that k-point, the undistorted cell's lowest empty orbital is 50% on Ge and 46% on O, counting only what lies within spheres about the atoms, which would miss much of it if it is s-like. The electron's level is the energy of the lowest empty orbital of the distorted, neutral cell.", "A localised electron is only metastable, and costs 0.48 eV more than a free one at the conduction-band bottom. So the trapping energy is given as 0. Its level lies 0.65 eV below that edge, and the distortion costs 1.13 eV.", "32% of its orbital is on one Ge, with 12% in all on two O nearby. The Ge's 6 bonds to O, of 1.91 Å, lengthen by 0.10 Å.", "These energies already include pydefect's correction for the cell's small size, mostly for the ions' polarisation beyond it. It lowers the electron's energy by 0.34 eV and deepens its level by 0.67 eV, but those parts depend on the supercell, and only the totals belong to the crystal. The correction uses a high-frequency permittivity of 4.1, and a static permittivity of 16.7."]}, "run_times": {"this_property": ["Our DFT code, r²SCAN single point (22 atoms, 4×4×4 k-mesh): 6 s on 4 vCPUs (Intel Xeon 6975P-C).", "Our DFT code, r²SCAN DFPT Γ-point phonons, permittivity and Born charges with their ground state (22 atoms, 4×4×4 k-mesh, further k-points of its own for the field's response): 7.3 min on 4 vCPUs (AMD EPYC 7R43).", "pydefect, finite-size charge corrections, 4 runs: 3 to 7 s each on 4 vCPUs, summing to 20 s."]}}